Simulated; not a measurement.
{"formula": "ScZr3P4", "space_group": "P2/c", "property": "optical response and colour of a metal", "method": {"name": "r²SCAN", "program": "dft", "known_error": "In our tests on 21 metals, its reflectance near 633 nm missed the measured one by 4 percentage points in the median, but by 19 to 28 in copper, TiN and AuAl₂, and in an earlier test by 38 in VN."}, "notes": ["The spectrum is that of independent particles, without local fields or spin–orbit coupling. The free electrons' damping isn't calculated, but taken as 0.1 eV. The transitions between bands are smeared by 0.1 eV, and their lifetimes, which would smooth peaks and dips, are left out.", "A reflectance is a flat surface's at normal incidence, and the colour is that of its mirror reflection in daylight. They and ε are means over polarisations. The film is free-standing and has that mean ε, and the sunlight is AM1.5G. The sphere is far smaller than the wavelength, and a value for a range is a mean over photon energy. The dip is the lowest clear local minimum from 390 to 750 nm, and its place is only rough.", "The lowest plasmon is taken as the first energy at which ε₁ rises through zero with an ε₂ under 2, or under 5 if that zero is sharp. The strongest peak of energy loss can lie far higher. Over 8 eV ε₁ often grazes zero, so the plasmon can be many eV wide, and another zero could have counted. Its energy hasn't been tested against measurement."], "values": {"unscreened_plasma_energy_of_free_electrons_eV": 4.6, "least_unscreened_plasma_energy_over_polarisations_eV": 4.06, "polarisation_of_plasmon_and_onset": "in the direction in which the crystal conducts best", "lowest_plasmon_eV": 18.49, "interband_onset_eV": null, "reflectance_percent": {"450 nm": 38, "550 nm": 35, "633 nm": 34, "650 nm": 35}, "permittivity_at_633_nm": {"ε1": 2.2, "ε2": 8.0}, "dip_in_reflectance": {"wavelength_nm": 600, "reflectance_percent": 33}, "interband_ε2": {"0.5 eV": 55, "0.75 eV": 17, "1 eV": 11, "1.25 eV": 8.1, "1.5 eV": 7.0, "2 eV": 7.8, "3 eV": 11, "5 eV": 9.7}, "colour_CIELAB": {"L*": 66, "a*": 0, "b*": -4, "C*": 4}, "sunlight_absorbed_by_an_opaque_piece_percent": 46, "daylight_through_a_10_nm_film_percent": 44, "width_of_hyperbolic_range_eV": 0.0, "absorption_of_a_small_sphere_in_water_um2_per_um3": {"400 to 700 nm": 17, "700 to 1350 nm": 12}, "mean_interband_ε2_from_800_to_2500_nm": 15}, "structure": {"cell": {"a": 6.486, "b": 7.485, "c": 6.474, "beta": 109.34}, "sites": [["Sc", "2e", 0, 0.1247, 0.25], ["Zr", "2e", 0, 0.6229, 0.25], ["Zr", "2f", 0.5, 0.3767, 0.25], ["Zr", "2f", 0.5, 0.8727, 0.25], ["P", "4g", 0.2485, 0.1242, 0.0008], ["P", "4g", 0.2494, 0.3734, 0.4984]], "relaxed_in": "r²SCAN", "starting_structure": "a calculated one from the Alexandria database"}, "ground_state": {"method": "r²SCAN", "program": "dft", "energy_above_hull_meV_per_atom": 22, "magnetic_order": "none"}, "notes_on_the_results": {"notes": ["The free electrons' plasma energy is 4.60 eV (5.0 at 51° from c, 4.7 along b and 4.1 at 32° from a). The plasmon is given for light polarised in the direction in which the crystal conducts best. That polarisation's ε₁ first rises through zero at 1.76 eV, but with an ε₂ of 7.7 that is too damped to count as a plasmon. The lowest zero that is sharp, or has little loss, is the plasmon at 18.49 eV.", "Up to 8 eV, the mean ε₂ of the transitions between bands has local peaks of 11 at 3.6 eV and 8.9 at 6.8 eV. For light polarised in the direction in which the crystal conducts best, the ε₂ of the transitions between bands is already over 1 at 0.3 eV, the lowest energy that is looked at, so no onset is given. A clear window, in which it stays under 1 just above the plasmon, is looked for only where the plasmon lies under 5 eV.", "Between 0.5 and 5 eV, a small sphere of it in water absorbs with its most prominent peak at 1.61 eV, where its cross-section for each volume is 23 μm² per μm³ and ε is −3.0 + 7.4i for the polarisation that absorbs most. By 5 eV that cross-section has risen further, to 45. The sphere's plasmon needs ε₁ near −3.5 and a small ε₂."]}, "run_times": {"this_property": ["r²SCAN single point with independent-particle optics (16 atoms, 192 k-points, 96-point k-mesh for the optics, 196 bands, k·p interpolation between the k-points): 61 s on 16 vCPUs (AMD EPYC)."]}}